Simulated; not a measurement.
{"series": "Core levels after adsorption of compounds of Hf on bare β-Ga₂O₃(010)", "what_changes": "the ligands", "about": "These values are gathered from the members' own records, and the series may have further members that aren't given here. A pair of members is compared in the methods that have both. The methods disagree on it if two put it in opposite orders, each by more than any stated margin, and it's otherwise too close to tell if one is within that margin. Signs are counted likewise. A percentage is null where the mean size is within the margin. Agreement between methods doesn't show that they're right.", "quantities": [{"quantity": "Hf 4f7/2 binding energy from the clean face's vacuum level, in eV", "methods_and_checks": ["Plane-wave PAW DFT in VASP 6.6.1, as the difference of total energies with and without a core hole, corrected on a surface for the hole's periodic images. Each functional takes the same structure, which r²SCAN+rVV10 in our DFT code relaxed, mostly from a learned potential's proposal. Each element's binding energies are tied to one measured line, so the functionals' agreement on their size shows little, and it's their changes between members that test them. The runs have a frozen core, and on our test molecules r²SCAN's 2p shifts of Al, Si, P and S were on average 6 to 7% larger than all-electron PySCF's, by up to 0.6 eV, and some metals' were off by as large a share or more. A small shift whose initial- and final-state parts nearly cancel can be off by a larger one. A member with unlike atoms of an element gives the sort that its note names. Unless the quantity names an element, that atom can be of another element from one member to the next, as the one that binds comes first. Outside metals each face has its own zero, its vacuum level, so a change of binding energy between faces includes that of their potentials, and spectra wouldn't show it as it stands. Members can differ in their site and coverage, and their own records have the known errors."], "members": [{"member": "HfCl4", "note": "4f7/2 of Hf in HfCl4, bonded to 4 Cl, and to 2 O of the surface; its sort is unchecked against measurements", "r²SCAN": 23.08, "HSE06": 23.11, "PBEsol": 22.64}, {"member": "Hf(NMe2)4", "note": "4f7/2 of Hf in Hf(NMe2)4, bonded to 4 N, and to 2 O of the surface; its own record has a doubt; its sort is unchecked against measurements", "r²SCAN": 22.31, "HSE06": 22.34, "PBEsol": 21.94}, {"member": "HfCp(NMe2)3", "note": "4f7/2 of Hf in HfCp(NMe2)3, bonded to 3 N and C, and to 2 O of the surface; its own record has a doubt; its sort is unchecked against measurements", "r²SCAN": 22.49, "HSE06": 22.53, "PBEsol": 22.16}], "agreement": {"margin": 0.1, "all methods": {"on_each_member's_sign": {"agree": 3, "disagree": 0}, "on_each_pair's_order": {"agree": 3, "disagree": 0}}, "HSE06 against r²SCAN": {"on_each_member's_sign": {"agree": 3, "disagree": 0}, "on_each_pair's_order": {"agree": 3, "disagree": 0}, "mean_difference": 0.0333, "mean_absolute_difference_as_percent_of_the_mean_size": 0.1, "mean_absolute_difference_in_changes_between_members_as_percent_of_their_mean_size": 1.3}, "PBEsol against r²SCAN": {"on_each_member's_sign": {"agree": 3, "disagree": 0}, "on_each_pair's_order": {"agree": 3, "disagree": 0}, "mean_difference": -0.38, "mean_absolute_difference_as_percent_of_the_mean_size": 1.7, "mean_absolute_difference_in_changes_between_members_as_percent_of_their_mean_size": 14.3}}}, {"quantity": "shift of the named atom's line from the free molecule's, in eV", "methods_and_checks": ["Plane-wave PAW DFT in VASP 6.6.1, as the difference of total energies with and without a core hole, corrected on a surface for the hole's periodic images. Each functional takes the same structure, which r²SCAN+rVV10 in our DFT code relaxed, mostly from a learned potential's proposal. Each element's binding energies are tied to one measured line, so the functionals' agreement on their size shows little, and it's their changes between members that test them. The runs have a frozen core, and on our test molecules r²SCAN's 2p shifts of Al, Si, P and S were on average 6 to 7% larger than all-electron PySCF's, by up to 0.6 eV, and some metals' were off by as large a share or more. A small shift whose initial- and final-state parts nearly cancel can be off by a larger one. A member with unlike atoms of an element gives the sort that its note names. Unless the quantity names an element, that atom can be of another element from one member to the next, as the one that binds comes first. Outside metals each face has its own zero, its vacuum level, so a change of binding energy between faces includes that of their potentials, and spectra wouldn't show it as it stands. Members can differ in their site and coverage, and their own records have the known errors."], "members": [{"member": "HfCl4", "note": "4f7/2 of Hf in HfCl4, bonded to 4 Cl, and to 2 O of the surface; counted from free HfCl4's Hf bonded to 4 Cl; its sort is unchecked against measurements", "r²SCAN": -1.19, "HSE06": -1.16, "PBEsol": -1.25}, {"member": "Hf(NMe2)4", "note": "4f7/2 of Hf in Hf(NMe2)4, bonded to 4 N, and to 2 O of the surface; counted from free Hf(NMe2)4's Hf bonded to 4 N; its own record has a doubt; its sort is unchecked against measurements", "r²SCAN": 2.11, "HSE06": 2.15, "PBEsol": 2.02}, {"member": "HfCp(NMe2)3", "note": "4f7/2 of Hf in HfCp(NMe2)3, bonded to 3 N and C, and to 2 O of the surface; counted from free HfCp(NMe2)3's Hf bonded to 3 N and 5 C; its own record has a doubt; its sort is unchecked against measurements", "r²SCAN": 2.05, "HSE06": 2.14, "PBEsol": 1.99}], "agreement": {"margin": 0.1, "all methods": {"on_each_member's_sign": {"agree": 3, "disagree": 0}, "on_each_pair's_order": {"agree": 2, "disagree": 0, "too_close_to_tell": 1}}, "HSE06 against r²SCAN": {"on_each_member's_sign": {"agree": 3, "disagree": 0}, "on_each_pair's_order": {"agree": 2, "disagree": 0, "too_close_to_tell": 1}, "mean_difference": 0.0533, "mean_absolute_difference_as_percent_of_the_mean_size": 3.0, "mean_absolute_difference_in_changes_between_members_as_percent_of_their_mean_size": 1.8}, "PBEsol against r²SCAN": {"on_each_member's_sign": {"agree": 3, "disagree": 0}, "on_each_pair's_order": {"agree": 2, "disagree": 0, "too_close_to_tell": 1}, "mean_difference": -0.07, "mean_absolute_difference_as_percent_of_the_mean_size": 3.9, "mean_absolute_difference_in_changes_between_members_as_percent_of_their_mean_size": 0.9}}}, {"quantity": "shift from the substrate's own line, of a surface atom that the species has changed, in eV", "methods_and_checks": ["Plane-wave PAW DFT in VASP 6.6.1, as the difference of total energies with and without a core hole, corrected on a surface for the hole's periodic images. Each functional takes the same structure, which r²SCAN+rVV10 in our DFT code relaxed, mostly from a learned potential's proposal. Each element's binding energies are tied to one measured line, so the functionals' agreement on their size shows little, and it's their changes between members that test them. The runs have a frozen core, and on our test molecules r²SCAN's 2p shifts of Al, Si, P and S were on average 6 to 7% larger than all-electron PySCF's, by up to 0.6 eV, and some metals' were off by as large a share or more. A small shift whose initial- and final-state parts nearly cancel can be off by a larger one. A member with unlike atoms of an element gives the sort that its note names. Unless the quantity names an element, that atom can be of another element from one member to the next, as the one that binds comes first. Outside metals each face has its own zero, its vacuum level, so a change of binding energy between faces includes that of their potentials, and spectra wouldn't show it as it stands. Members can differ in their site and coverage, and their own records have the known errors."], "members": [{"member": "HfCl4", "note": "2p3/2 of surface Ga bonded to 3 O, and to Cl of the species; the mean of 1 at 0.25 and 2 at 0.73 in r²SCAN; its sort is unchecked against measurements", "r²SCAN": 0.57, "HSE06": 0.58, "PBEsol": 0.56}, {"member": "Hf(NMe2)4", "note": "2p3/2 of surface Ga bonded to 3 O, and to N of the species; its own record has a doubt; its sort is unchecked against measurements", "r²SCAN": -0.14, "HSE06": -0.16, "PBEsol": -0.15}, {"member": "HfCp(NMe2)3", "note": "2p3/2 of surface Ga bonded to 3 O, and to N of the species; its own record has a doubt; its sort is unchecked against measurements", "r²SCAN": -0.12, "HSE06": -0.14, "PBEsol": -0.12}], "agreement": {"margin": 0.1, "all methods": {"on_each_member's_sign": {"agree": 3, "disagree": 0}, "on_each_pair's_order": {"agree": 2, "disagree": 0, "too_close_to_tell": 1}}, "HSE06 against r²SCAN": {"on_each_member's_sign": {"agree": 3, "disagree": 0}, "on_each_pair's_order": {"agree": 2, "disagree": 0, "too_close_to_tell": 1}, "mean_difference": -0.01, "mean_absolute_difference_as_percent_of_the_mean_size": 6.0, "mean_absolute_difference_in_changes_between_members_as_percent_of_their_mean_size": 4.2}, "PBEsol against r²SCAN": {"on_each_member's_sign": {"agree": 3, "disagree": 0}, "on_each_pair's_order": {"agree": 2, "disagree": 0, "too_close_to_tell": 1}, "mean_difference": -0.00667, "mean_absolute_difference_as_percent_of_the_mean_size": 2.4, "mean_absolute_difference_in_changes_between_members_as_percent_of_their_mean_size": 1.4}}}, {"quantity": "N 1s binding energy from the clean face's vacuum level, in eV", "methods_and_checks": ["Plane-wave PAW DFT in VASP 6.6.1, as the difference of total energies with and without a core hole, corrected on a surface for the hole's periodic images. Each functional takes the same structure, which r²SCAN+rVV10 in our DFT code relaxed, mostly from a learned potential's proposal. Each element's binding energies are tied to one measured line, so the functionals' agreement on their size shows little, and it's their changes between members that test them. The runs have a frozen core, and on our test molecules r²SCAN's 2p shifts of Al, Si, P and S were on average 6 to 7% larger than all-electron PySCF's, by up to 0.6 eV, and some metals' were off by as large a share or more. A small shift whose initial- and final-state parts nearly cancel can be off by a larger one. A member with unlike atoms of an element gives the sort that its note names. Unless the quantity names an element, that atom can be of another element from one member to the next, as the one that binds comes first. Outside metals each face has its own zero, its vacuum level, so a change of binding energy between faces includes that of their potentials, and spectra wouldn't show it as it stands. Members can differ in their site and coverage, and their own records have the known errors."], "members": [{"member": "Hf(NMe2)4", "note": "1s of N in Hf(NMe2)4, bonded to 2 C and Hf, and to Ga of the surface; the mean of 2 at 404.41 and 1 at 404.85 in r²SCAN; its own record has a doubt; its sort is unchecked against measurements", "r²SCAN": 404.56, "HSE06": 404.64, "PBEsol": 404.71}, {"member": "HfCp(NMe2)3", "note": "1s of N in HfCp(NMe2)3, bonded to 2 C and Hf, and to Ga of the surface; the mean of 2 at 404.40 and 1 at 404.78 in r²SCAN; its own record has a doubt; its sort is unchecked against measurements", "r²SCAN": 404.53, "HSE06": 404.61, "PBEsol": 404.69}], "agreement": {"margin": 0.1, "all methods": {"on_each_member's_sign": {"agree": 2, "disagree": 0}, "on_each_pair's_order": {"agree": 0, "disagree": 0, "too_close_to_tell": 1}}, "HSE06 against r²SCAN": {"on_each_member's_sign": {"agree": 2, "disagree": 0}, "on_each_pair's_order": {"agree": 0, "disagree": 0, "too_close_to_tell": 1}, "mean_difference": 0.08, "mean_absolute_difference_as_percent_of_the_mean_size": 0.0, "mean_absolute_difference_in_changes_between_members_as_percent_of_their_mean_size": null}, "PBEsol against r²SCAN": {"on_each_member's_sign": {"agree": 2, "disagree": 0}, "on_each_pair's_order": {"agree": 0, "disagree": 0, "too_close_to_tell": 1}, "mean_difference": 0.155, "mean_absolute_difference_as_percent_of_the_mean_size": 0.0, "mean_absolute_difference_in_changes_between_members_as_percent_of_their_mean_size": null}}}, {"quantity": "C 1s binding energy from the clean face's vacuum level, in eV", "methods_and_checks": ["Plane-wave PAW DFT in VASP 6.6.1, as the difference of total energies with and without a core hole, corrected on a surface for the hole's periodic images. Each functional takes the same structure, which r²SCAN+rVV10 in our DFT code relaxed, mostly from a learned potential's proposal. Each element's binding energies are tied to one measured line, so the functionals' agreement on their size shows little, and it's their changes between members that test them. The runs have a frozen core, and on our test molecules r²SCAN's 2p shifts of Al, Si, P and S were on average 6 to 7% larger than all-electron PySCF's, by up to 0.6 eV, and some metals' were off by as large a share or more. A small shift whose initial- and final-state parts nearly cancel can be off by a larger one. A member with unlike atoms of an element gives the sort that its note names. Unless the quantity names an element, that atom can be of another element from one member to the next, as the one that binds comes first. Outside metals each face has its own zero, its vacuum level, so a change of binding energy between faces includes that of their potentials, and spectra wouldn't show it as it stands. Members can differ in their site and coverage, and their own records have the known errors."], "members": [{"member": "Hf(NMe2)4", "note": "1s of C in Hf(NMe2)4, bonded to 3 H and N; its own record has a doubt; its sort is unchecked against measurements", "r²SCAN": 291.41, "HSE06": 291.44, "PBEsol": 291.35}, {"member": "HfCp(NMe2)3", "note": "1s of C in HfCp(NMe2)3, bonded to 3 H and N; the mean of 1 at 290.50 and 5 at 291.36 in r²SCAN; its own record has a doubt; its sort is unchecked against measurements", "r²SCAN": 291.22, "HSE06": 291.26, "PBEsol": 291.17}], "agreement": {"margin": 0.1, "all methods": {"on_each_member's_sign": {"agree": 2, "disagree": 0}, "on_each_pair's_order": {"agree": 1, "disagree": 0}}, "HSE06 against r²SCAN": {"on_each_member's_sign": {"agree": 2, "disagree": 0}, "on_each_pair's_order": {"agree": 1, "disagree": 0}, "mean_difference": 0.035, "mean_absolute_difference_as_percent_of_the_mean_size": 0.0, "mean_absolute_difference_in_changes_between_members_as_percent_of_their_mean_size": 5.3}, "PBEsol against r²SCAN": {"on_each_member's_sign": {"agree": 2, "disagree": 0}, "on_each_pair's_order": {"agree": 1, "disagree": 0}, "mean_difference": -0.055, "mean_absolute_difference_as_percent_of_the_mean_size": 0.0, "mean_absolute_difference_in_changes_between_members_as_percent_of_their_mean_size": 5.3}}}]}